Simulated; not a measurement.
{"material": "CaSnO₃/KTaO₃ on Sr₀.₅Pb₀.₅TiO₃(001)", "family": "junctions of perovskite oxides", "design": {"substrate": "Sr0.5Pb0.5TiO3", "face": "001", "first": "CaSnO3", "second": "KTaO3"}, "junction": "CaSnO₃/KTaO₃ on Sr₀.₅Pb₀.₅TiO₃(001)", "structure": "perovskite", "substrate": "Sr₀.₅Pb₀.₅TiO₃", "face": "(001)", "method": {"program": "dft", "version": "0.2.0 for most permittivities and relaxations of superlattices", "settings": "PAW at 520 eV. Each layer is relaxed in r²SCAN as a strained bulk crystal. Its band edges are those of a dielectric-dependent hybrid, which is PBE0 with its share of exact exchange set once to the inverse of the layer's electronic permittivity in r²SCAN. r²SCAN adds the shifts from a finer k-mesh and from spin–orbit coupling. The potentials at the atoms of an r²SCAN superlattice line up the two layers, whose middles are held while the interfaces relax, and the barriers are the mean of its two interfaces'."}, "check_against_measurements": {"summary": "The barrier for holes was compared with five measured junctions (Schafranek et al., 2011; Treske et al., 2015; Baniecki et al., 2017; Kim et al., 2019; Hoffmann et al., 2026), which are too few for a verdict. Two of the five are photoemission values that their authors think 0.3 and 0.4 eV too small, and two more junctions were left out since laboratories disagree. Its mean error was 0.58 eV in a value, more than the measured values' mean size of 0.34 eV, and 0.43 eV in a change between two junctions, which beats predicting no change (0.73 eV) only through one of the five. Two barriers calculated as 1.1 eV were measured as 0.16 and 0.30 eV, and one calculated as −0.54 eV as 0.15 eV. HSE06, which hadn't been chosen beforehand, did better on the same five, with 0.37 eV in a value and 0.16 eV in a change. The barrier for electrons did worse than predicting no change, with a mean error of 1.2 eV on six junctions, whose values were derived from valence offsets and gaps, or from tunnelling fits that their authors call underestimates (Kim et al., 2017 and 2019; Cho et al., 2021). Alloys and the gaps are unchecked.", "properties": {"barrier for holes": {"bar": "missed, with too few cases, an error in a change of 0.43 eV, against a bar of 0.35 and 0.73 for predicting no change, and an error in a value of 0.58 eV, against a bar of 0.17", "least_change_taken_as_resolved": "0.75 eV"}}, "failed": {"barrier for electrons": "an error in a change of 0.83 eV, against a bar of 0.13 and 0.27 for predicting no change"}}, "warnings": "An alloy is one small ordered cell, the interfaces are undoped, and the atoms don't vibrate. Whether a layer could be grown, or would relax its strain, separate or take another structure, is untested. Each bulk layer keeps a centre of inversion, so a ferroelectric is calculated unpolarised. The superlattice's free planes can polarise. In five junctions with a titanate, barring their moves in the plane changed the r²SCAN line-up by up to 0.05 eV. Relaxed in the DFT code's r²SCAN, eleven alloys' lattice constants lay from 0.1% below to 0.8% above the interpolated ones, so an alloy's strains can be out by that much. Two B cations in equal amounts are in rock-salt order, whose gap may be far from a random alloy's. The layers share an AO plane at one interface and a BO₂ plane at the other, and the barriers are the mean of the two. Those planes leave no charge even where the cations' valences differ, so any electron gas is left out.", "definitions": "The barrier for electrons is the second layer's conduction edge less the first's, and that for holes is the first's valence edge less the second's. Of the four methods, the last is the result, and the only one that the check against measurements speaks of. The substrate only sets the lattice in the plane. Strain is positive under tension, against a lattice that in an alloy is interpolated linearly between calculated ones.", "barriers_from_the_first_layer_into_the_second_eV": {"r²SCAN": {"electrons": -0.584, "holes": -0.135}, "HSE06": {"electrons": -0.474, "holes": -0.234}, "dielectric-dependent hybrid": {"electrons": -0.596, "holes": -0.549}, "that hybrid with spin–orbit coupling": {"electrons": -0.744, "holes": -0.55}}, "calculated_alignment": "straddling (type I)", "layers": [{"material": "CaSnO₃", "is_an_ordered_model_of_an_alloy": false, "strains_along_the_cell_vectors_in_the_plane_percent": [-0.88, -0.88], "principal_strains_in_the_plane_percent": [-0.88, -0.88], "strain_along_the_growth_percent": 0.55, "mean_bonds_A": {"Sn–O": 2.056}, "mean_B_O_B_angles_degrees": {"in the plane": 146.6, "across the plane": 146.7}, "electronic_permittivity_r2scan": 3.9, "share_of_exact_exchange": 0.256, "orbitals_of_the_edges_r2scan": {"valence": {"O 2p": 0.989, "Ca 3p": 0.005}, "conduction": {"O 2s": 0.251, "O 2p": 0.216, "Sn 5s": 0.387, "Ca 3s": 0.007, "Ca 4s": 0.138}}, "gap_eV": {"r²SCAN": 3.392, "HSE06": 4.339, "dielectric-dependent hybrid": 5.125, "that hybrid with spin–orbit coupling": 5.129}, "structure_before_relaxing_A": {"symbols": ["O", "O", "O", "O", "O", "O", "O", "O", "O", "O", "O", "O", "Sn", "Sn", "Sn", "Sn", "Ca", "Ca", "Ca", "Ca"], "cell": [[5.544, 0.0, 0.0], [0.0, 5.544, 0.0], [0.0, 0.0, 7.950868]], "positions": [[1.2474, 1.5246, -0.198789], [4.0194, 1.2474, 0.198789], [1.5246, 4.2966, -0.198789], [4.2966, 4.0194, 0.198789], [0.277176, 0.0, 1.987717], [2.494824, 2.772, 1.987717], [1.2474, 1.5246, 4.174223], [4.0194, 1.2474, 3.776645], [1.5246, 4.2966, 4.174223], [4.2966, 4.0194, 3.776645], [-0.277176, 0.0, 5.963151], [3.049176, 2.772, 5.963151], [0.0, 0.0, 0.0], [2.772, 2.772, 0.0], [0.0, 0.0, 3.975434], [2.772, 2.772, 3.975434], [2.772, 0.0, 1.987717], [0.0, 2.772, 1.987717], [2.772, 0.0, 5.963151], [0.0, 2.772, 5.963151]]}, "structure_after_relaxing_A": {"symbols": ["O", "O", "O", "O", "O", "O", "O", "O", "O", "O", "O", "O", "Sn", "Sn", "Sn", "Sn", "Ca", "Ca", "Ca", "Ca"], "cell": [[5.544, 0.0, 0.0], [0.0, 5.544, 0.0], [0.0, 0.0, 7.952806]], "positions": [[1.097494, 1.665575, 7.524312], [3.869494, 1.106425, 0.428494], [1.674506, 4.437575, 7.524312], [4.446506, 3.878425, 0.428494], [0.561408, 0.198328, 1.988201], [2.210592, 2.970328, 1.988201], [1.097494, 1.665575, 4.404897], [3.869494, 1.106425, 3.547909], [1.674506, 4.437575, 4.404897], [4.446506, 3.878425, 3.547909], [4.982592, -0.198328, 5.964604], [3.333408, 2.573672, 5.964604], [0.0, 0.0, -0.0], [2.772, 2.772, -0.0], [0.0, -0.0, 3.976403], [2.772, 2.772, 3.976403], [2.836526, -0.269356, 1.988201], [-0.064526, 2.502644, 1.988201], [2.707474, 0.269356, 5.964604], [0.064526, 3.041356, 5.964604]]}}, {"material": "KTaO₃", "is_an_ordered_model_of_an_alloy": false, "strains_along_the_cell_vectors_in_the_plane_percent": [-1.75, -1.75], "principal_strains_in_the_plane_percent": [-1.75, -1.75], "strain_along_the_growth_percent": 0.66, "mean_bonds_A": {"Ta–O": 1.976}, "mean_B_O_B_angles_degrees": {"in the plane": 179.9, "across the plane": 180.0}, "electronic_permittivity_r2scan": 4.87, "share_of_exact_exchange": 0.205, "orbitals_of_the_edges_r2scan": {"valence": {"O 2p": 1.0}, "conduction": {"Ta 5d": 1.0}}, "gap_eV": {"r²SCAN": 2.672, "HSE06": 3.631, "dielectric-dependent hybrid": 3.981, "that hybrid with spin–orbit coupling": 3.836}, "structure_before_relaxing_A": {"symbols": ["O", "O", "O", "O", "O", "O", "O", "O", "O", "O", "O", "O", "Ta", "Ta", "Ta", "Ta", "K", "K", "K", "K"], "cell": [[5.544, 0.0, 0.0], [0.0, 5.544, 0.0], [0.0, 0.0, 8.065197]], "positions": [[1.2474, 1.5246, -0.20164], [4.0194, 1.2474, 0.20164], [1.5246, 4.2966, -0.20164], [4.2966, 4.0194, 0.20164], [0.277186, 0.0, 2.016299], [2.494814, 2.772, 2.016299], [1.2474, 1.5246, 4.234239], [4.0194, 1.2474, 3.830958], [1.5246, 4.2966, 4.234239], [4.2966, 4.0194, 3.830958], [-0.277186, 0.0, 6.048898], [3.049186, 2.772, 6.048898], [0.0, 0.0, 0.0], [2.772, 2.772, 0.0], [0.0, 0.0, 4.032599], [2.772, 2.772, 4.032599], [2.772, 0.0, 2.016299], [0.0, 2.772, 2.016299], [2.772, 0.0, 6.048898], [0.0, 2.772, 6.048898]]}, "structure_after_relaxing_A": {"symbols": ["O", "O", "O", "O", "O", "O", "O", "O", "O", "O", "O", "O", "Ta", "Ta", "Ta", "Ta", "K", "K", "K", "K"], "cell": [[5.544, 0.0, 0.0], [0.0, 5.544, 0.0], [0.0, 0.0, 8.032405]], "positions": [[1.384383, 1.387607, 8.031783], [4.156383, 1.384393, 0.000621], [1.387617, 4.159607, 8.031783], [4.159617, 4.156393, 0.000621], [0.000597, -1.6e-05, 2.008101], [2.771403, 2.771984, 2.008101], [1.384383, 1.387607, 4.016824], [4.156383, 1.384393, 4.015581], [1.387617, 4.159607, 4.016824], [4.159617, 4.156393, 4.015581], [5.543403, 1.6e-05, 6.024304], [2.772597, 2.772016, 6.024304], [0.0, -0.0, 0.0], [2.772, 2.772, 0.0], [0.0, -0.0, 4.016202], [2.772, 2.772, 4.016202], [2.771961, -0.000151, 2.008101], [3.9e-05, 2.771849, 2.008101], [2.772039, 0.000151, 6.024304], [-3.9e-05, 2.772151, 6.024304]]}}], "superlattice": {"thicknesses_A": {"CaSnO₃": 21.9, "KTaO₃": 26.1}, "atoms_held": [1, 3, 6, 8, 11, 14, 17, 20, 23, 26, 29, 31, 34, 36, 39, 42, 45, 48, 51, 53, 56, 59, 63, 66, 70, 73, 76, 79, 82, 85, 89, 92, 95, 98, 102, 105, 108, 111, 115, 118], "structure_before_relaxing_A": {"symbols": ["O", "O", "O", "O", "O", "O", "O", "O", "O", "O", "O", "O", "O", "O", "O", "O", "O", "O", "O", "O", "O", "O", "O", "O", "O", "O", "O", "O", "O", "O", "O", "O", "O", "Sn", "Sn", "Sn", "Sn", "Sn", "Sn", "Sn", "Sn", "Sn", "Sn", "Sn", "Ca", "Ca", "Ca", "Ca", "Ca", "Ca", "Ca", "Ca", "Ca", "Ca", "Ca", "O", "O", "O", "O", "O", "O", "O", "O", "O", "O", "O", "O", "O", "O", "O", "O", "O", "O", "O", "O", "O", "O", "O", "O", "O", "O", "O", "O", "O", "O", "O", "O", "O", "O", "O", "O", "O", "O", "O", "Ta", "Ta", "Ta", "Ta", "Ta", "Ta", "Ta", "Ta", "Ta", "Ta", "Ta", "Ta", "Ta", "K", "K", "K", "K", "K", "K", "K", "K", "K", "K", "K", "K", "K"], "cell": [[5.544, 0.0, 0.0], [0.0, 5.544, 0.0], [0.0, 0.0, 47.975533]], "positions": [[1.097494, 1.665575, 47.547039], [1.097494, 1.665575, 7.524312], [1.097494, 1.665575, 15.477118], [3.869494, 1.106425, 8.3813], [3.869494, 1.106425, 16.334106], [1.674506, 4.437575, 47.547039], [1.674506, 4.437575, 7.524312], [1.674506, 4.437575, 15.477118], [4.446506, 3.878425, 8.3813], [4.446506, 3.878425, 16.334106], [0.561408, 0.198328, 1.988201], [0.561408, 0.198328, 9.941007], [0.561408, 0.198328, 17.893813], [2.210592, 2.970328, 1.988201], [2.210592, 2.970328, 9.941007], [2.210592, 2.970328, 17.893813], [1.097494, 1.665575, 4.404897], [1.097494, 1.665575, 12.357703], [1.097494, 1.665575, 20.310509], [3.869494, 1.106425, 3.547909], [3.869494, 1.106425, 11.500715], [3.869494, 1.106425, 19.453521], [1.674506, 4.437575, 4.404897], [1.674506, 4.437575, 12.357703], [1.674506, 4.437575, 20.310509], [4.446506, 3.878425, 3.547909], [4.446506, 3.878425, 11.500715], [4.446506, 3.878425, 19.453521], [4.982592, 5.345672, 5.964604], [4.982592, 5.345672, 13.91741], [3.333408, 2.573672, 5.964604], [3.333408, 2.573672, 13.91741], [3.333408, 2.573672, 21.870216], [-0.0, -0.0, 0.0], [-0.0, -0.0, 7.952806], [-0.0, -0.0, 15.905612], [2.772, 2.772, 7.952806], [2.772, 2.772, 15.905612], [-0.0, -0.0, 3.976403], [-0.0, -0.0, 11.929209], [-0.0, -0.0, 19.882015], [2.772, 2.772, 3.976403], [2.772, 2.772, 11.929209], [2.772, 2.772, 19.882015], [2.836526, 5.274644, 1.988201], [2.836526, 5.274644, 9.941007], [2.836526, 5.274644, 17.893813], [5.479474, 2.502644, 1.988201], [5.479474, 2.502644, 9.941007], [5.479474, 2.502644, 17.893813], [2.707474, 0.269356, 5.964604], [2.707474, 0.269356, 13.91741], [0.064526, 3.041356, 5.964604], [0.064526, 3.041356, 13.91741], [0.064526, 3.041356, 21.870216], [1.384383, 1.387607, 23.877696], [1.384383, 1.387607, 31.910101], [1.384383, 1.387607, 39.942506], [4.156383, 1.384393, 23.878939], [4.156383, 1.384393, 31.911344], [4.156383, 1.384393, 39.943749], [4.156383, 1.384393, 0.000621], [1.387617, 4.159607, 23.877696], [1.387617, 4.159607, 31.910101], [1.387617, 4.159607, 39.942506], [4.159617, 4.156393, 23.878939], [4.159617, 4.156393, 31.911344], [4.159617, 4.156393, 39.943749], [4.159617, 4.156393, 0.000621], [0.000597, 5.543984, 25.886419], [0.000597, 5.543984, 33.918824], [0.000597, 5.543984, 41.951229], [2.771403, 2.771984, 25.886419], [2.771403, 2.771984, 33.918824], [2.771403, 2.771984, 41.951229], [1.384383, 1.387607, 27.895142], [1.384383, 1.387607, 35.927547], [1.384383, 1.387607, 43.959952], [4.156383, 1.384393, 27.893899], [4.156383, 1.384393, 35.926304], [4.156383, 1.384393, 43.958709], [1.387617, 4.159607, 27.895142], [1.387617, 4.159607, 35.927547], [1.387617, 4.159607, 43.959952], [4.159617, 4.156393, 27.893899], [4.159617, 4.156393, 35.926304], [4.159617, 4.156393, 43.958709], [5.543403, 1.6e-05, 21.870217], [5.543403, 1.6e-05, 29.902622], [5.543403, 1.6e-05, 37.935027], [5.543403, 1.6e-05, 45.967432], [2.772597, 2.772016, 29.902622], [2.772597, 2.772016, 37.935027], [2.772597, 2.772016, 45.967432], [-0.0, -0.0, 23.878318], [-0.0, -0.0, 31.910723], [-0.0, -0.0, 39.943128], [2.772, 2.772, 23.878318], [2.772, 2.772, 31.910723], [2.772, 2.772, 39.943128], [2.772, 2.772, 0.0], [-0.0, -0.0, 27.89452], [-0.0, -0.0, 35.926925], [-0.0, -0.0, 43.95933], [2.772, 2.772, 27.89452], [2.772, 2.772, 35.926925], [2.772, 2.772, 43.95933], [2.771961, 5.543849, 25.886419], [2.771961, 5.543849, 33.918824], [2.771961, 5.543849, 41.951229], [3.9e-05, 2.771849, 25.886419], [3.9e-05, 2.771849, 33.918824], [3.9e-05, 2.771849, 41.951229], [2.772039, 0.000151, 21.870217], [2.772039, 0.000151, 29.902622], [2.772039, 0.000151, 37.935027], [2.772039, 0.000151, 45.967432], [5.543961, 2.772151, 29.902622], [5.543961, 2.772151, 37.935027], [5.543961, 2.772151, 45.967432]]}, "structure_after_relaxing_A": {"symbols": ["O", "O", "O", "O", "O", "O", "O", "O", "O", "O", "O", "O", "O", "O", "O", "O", "O", "O", "O", "O", "O", "O", "O", "O", "O", "O", "O", "O", "O", "O", "O", "O", "O", "Sn", "Sn", "Sn", "Sn", "Sn", "Sn", "Sn", "Sn", "Sn", "Sn", "Sn", "Ca", "Ca", "Ca", "Ca", "Ca", "Ca", "Ca", "Ca", "Ca", "Ca", "Ca", "O", "O", "O", "O", "O", "O", "O", "O", "O", "O", "O", "O", "O", "O", "O", "O", "O", "O", "O", "O", "O", "O", "O", "O", "O", "O", "O", "O", "O", "O", "O", "O", "O", "O", "O", "O", "O", "O", "O", "Ta", "Ta", "Ta", "Ta", "Ta", "Ta", "Ta", "Ta", "Ta", "Ta", "Ta", "Ta", "Ta", "K", "K", "K", "K", "K", "K", "K", "K", "K", "K", "K", "K", "K"], "cell": [[5.544, 0.0, 0.0], [0.0, 5.544, 0.0], [0.0, 0.0, 47.975533]], "positions": [[1.173959, 1.645592, 47.878088], [1.097494, 1.665575, 7.524312], [1.095442, 1.661253, 15.455562], [3.869494, 1.106425, 8.3813], [3.850617, 1.094177, 16.323329], [1.665841, 4.385452, 47.88158], [1.674506, 4.437575, 7.524312], [1.668299, 4.437576, 15.480954], [4.446506, 3.878425, 8.3813], [4.440617, 3.880968, 16.353547], [0.484791, 0.161946, 2.017377], [0.561408, 0.198328, 9.941007], [0.530776, 0.213753, 17.877467], [2.323928, 2.905121, 1.986789], [2.210592, 2.970328, 9.941007], [2.222445, 2.940354, 17.869232], [1.091657, 1.669752, 4.39168], [1.097494, 1.665575, 12.357703], [0.998323, 1.72201, 20.240711], [3.844272, 1.080783, 3.567164], [3.869494, 1.106425, 11.500715], [3.865487, 1.125074, 19.470741], [1.679621, 4.43743, 4.384787], [1.674506, 4.437575, 12.357703], [1.567666, 4.362559, 20.1518], [4.463616, 3.853391, 3.559625], [4.446506, 3.878425, 11.500715], [4.391711, 3.888821, 19.579874], [4.97939, 5.340034, 5.970927], [4.982592, 5.345672, 13.91741], [3.337363, 2.569222, 5.972347], [3.333408, 2.573672, 13.91741], [3.131767, 2.774876, 21.940085], [0.005821, -0.02073, 0.007868], [0.0, 0.0, 7.952806], [-0.011108, 0.007729, 15.899094], [2.772, 2.772, 7.952806], [2.76934, 2.767716, 15.897157], [-0.01705, -0.002174, 3.992382], [0.0, 0.0, 11.929209], [-0.004834, 0.009896, 19.857939], [2.786337, 2.768867, 3.993518], [2.772, 2.772, 11.929209], [2.712905, 2.742443, 19.866867], [2.794094, 5.307447, 1.96393], [2.836526, 5.274644, 9.941007], [2.804906, 5.268812, 17.89627], [5.516003, 2.529033, 1.964156], [5.479474, 2.502644, 9.941007], [5.470123, 2.535976, 17.941429], [2.702904, 0.266206, 5.961006], [2.707474, 0.269356, 13.91741], [0.067889, 3.038139, 5.964576], [0.064526, 3.041356, 13.91741], [0.006444, 3.026341, 21.829203], [1.264515, 1.529421, 23.700831], [1.384383, 1.387607, 31.910101], [1.386665, 1.391341, 39.932411], [4.066727, 1.30734, 24.010135], [4.156383, 1.384393, 31.911344], [4.156492, 1.391324, 39.947], [3.933839, 1.218958, 0.340359], [1.431718, 4.210759, 23.771969], [1.387617, 4.159607, 31.910101], [1.387071, 4.160981, 39.93239], [4.251651, 4.082055, 24.004056], [4.159617, 4.156393, 31.911344], [4.156326, 4.160806, 39.946911], [4.339529, 3.92672, 0.346925], [0.091743, 5.564572, 25.895761], [0.000597, 5.543984, 33.918824], [0.021204, 5.550758, 41.942965], [2.708912, 2.770465, 25.893434], [2.771403, 2.771984, 33.918824], [2.747939, 2.779031, 41.947589], [1.397943, 1.387682, 27.930796], [1.384383, 1.387607, 35.927547], [1.390137, 1.400211, 43.985268], [4.169878, 1.393603, 27.877892], [4.156383, 1.384393, 35.926304], [4.160392, 1.40661, 43.905581], [1.392584, 4.160259, 27.925551], [1.387617, 4.159607, 35.927547], [1.387249, 4.165535, 43.985103], [4.163944, 4.165938, 27.868251], [4.159617, 4.156393, 35.926304], [4.14948, 4.172366, 43.905418], [5.323057, -0.107267, 21.958157], [5.536156, 0.001001, 29.904476], [5.543403, 1.6e-05, 37.935027], [5.434336, 0.000265, 45.926932], [2.789777, 2.776166, 29.904177], [2.772597, 2.772016, 37.935027], [2.886241, 2.769345, 45.985758], [-0.00607, 0.061065, 23.883818], [0.0, 0.0, 31.910723], [0.001347, 0.004034, 39.955299], [2.808821, 2.818291, 23.879628], [2.772, 2.772, 31.910723], [2.770322, 2.776036, 39.93094], [2.717569, 2.762759, -0.017429], [0.011941, 0.003352, 27.90199], [0.0, 0.0, 35.926925], [-0.0057, 0.017198, 43.978785], [2.774713, 2.773222, 27.89975], [2.772, 2.772, 35.926925], [2.779605, 2.789048, 43.92941], [2.783084, 5.542523, 25.918603], [2.771961, 5.543849, 33.918824], [2.771161, 5.553457, 41.943258], [0.012162, 2.78471, 25.917001], [3.9e-05, 2.771849, 33.918824], [0.000764, 2.781127, 41.943231], [2.751991, 0.103685, 21.892464], [2.777144, 0.001208, 29.909216], [2.772039, 0.000151, 37.935027], [2.766678, 0.039404, 45.919784], [5.547047, 2.773926, 29.908855], [5.543961, 2.772151, 37.935027], [5.541448, 2.812215, 45.923556]]}}, "run_times": ["r²SCAN relaxation of a strained layer in the DFT code, 4 runs (20 atoms): 21 to 56 s each on 16 vCPUs (AMD EPYC, Intel Xeon).", "r²SCAN bands and permittivity of a strained layer in the DFT code, 2 runs (20 atoms): 63 to 88 s each on 16 vCPUs (AMD EPYC, Intel Xeon).", "r²SCAN, HSE06, dielectric-dependent hybrid and spin–orbit levels of a strained layer in the DFT code, 2 runs (20 atoms): 74 to 220 s each on 16 vCPUs (AMD EPYC, Intel Xeon).", "r²SCAN relaxation of the superlattice (120 atoms): 212 s on 16 vCPUs (AMD EPYC)."]}